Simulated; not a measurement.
{"formula": "Sr2CuNiN2", "space_group": "Pmmm", "property": "plasma frequency and Fermi velocity", "method": {"name": "r²SCAN", "program": "The DFT code and BoltzTraP2 26.3.1", "known_error": "In our tests on 28 metals, its plasma frequencies missed the measured ones by 13% in the median and were mostly too high, most of all in the magnets Fe and FeSn, at 1.7 and 2.6 times the measured."}, "notes": ["BoltzTraP2 interpolated the bands from 850 irreducible k-points. The sums over the Fermi surface are at 300 K, without spin–orbit coupling. The plasma frequency is Drude's, unscreened. All electrons are taken to have one mean free path λ, which isn't calculated. Correlations that make electrons heavier are left out."], "caution": "Some of these results are doubtful; see the notes after them.", "structure": {"cell": {"a": 3.573, "b": 3.744, "c": 7.595}, "sites": [["Sr", "2q", 0, 0, 0.2494], ["Cu", "1f", 0.5, 0.5, 0], ["Ni", "1h", 0.5, 0.5, 0.5], ["N", "1b", 0.5, 0, 0], ["N", "1g", 0, 0.5, 0.5]], "relaxed_in": "r²SCAN", "starting_structure": "a calculated one, made by putting other elements into a structure from the Materials Project or the Crystallography Open Database and relaxing it with the learned potential PET-OMat"}, "values": {"plasma_frequency_eV": 3.02, "rms_fermi_velocity_1e5_m_per_s": 4.86, "resistivity_times_mean_free_path_1e-16_ohm_m2": 26.6, "lowest_plasma_frequency_eV": 0.9, "highest_plasma_frequency_eV": 5.05, "resistivity_times_mean_free_path_along_best_axis_1e-16_ohm_m2": 9.52, "resistivity_times_mean_free_path_along_worst_axis_1e-16_ohm_m2": 264}, "ground_state": {"method": "r²SCAN", "program": "dft", "energy_above_hull_meV_per_atom": 27, "magnetic_order": "none"}, "notes_on_the_results": {"notes": ["The plasma frequency is 5.05 eV along a, 0.99 along c and 0.90 along b, with a root mean square of 3.02. On their own k-mesh, these sums have 0.25 states per eV and atom at the Fermi level.", "The resistivity times λ is 9.52 × 10⁻¹⁶ Ω m² along a, 262 along b and 264 along c, with a harmonic mean of 26.6.", "Its free electrons move almost only along one direction. Such a metal often opens a gap by a Peierls distortion, which needs a larger cell or less symmetry than the relaxation allows."]}, "run_times": {"this_property": ["r²SCAN single point with band energies (6 atoms, 448 k-points, bands at 132 k-points): 16 s on 4 vCPUs (AMD EPYC).", "r²SCAN single point with band energies, 4 runs (6 atoms, 448 k-points): from 6 s (bands at 850 k-points) to 8 s (bands at 320 k-points) on 16 vCPUs (AMD EPYC), summing to 29 s.", "BoltzTraP2, band interpolation and Boltzmann transport, 3 runs (6 atoms, 3 bands): from 2 s (132 irreducible k-points) to 5 s (850 irreducible k-points) on 4 vCPUs (AMD EPYC), summing to 11 s.", "Together these used 9.5 vCPU-minutes."]}}